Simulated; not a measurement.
{"formula": "Sc5Rh6Sn", "space_group": "Cmmm", "property": "optical response and colour of a metal", "method": {"name": "r²SCAN", "program": "dft", "known_error": "In our tests on 21 metals, its reflectance near 633 nm missed the measured one by 4 percentage points in the median, but by 19 to 28 in copper, TiN and AuAl₂, and in an earlier test by 38 in VN."}, "notes": ["The spectrum is that of independent particles, without local fields or spin–orbit coupling. The free electrons' damping isn't calculated, but taken as 0.1 eV. The transitions between bands are smeared by 0.1 eV, and their lifetimes, which would smooth peaks and dips, are left out.", "A reflectance is a flat surface's at normal incidence, and the colour is that of its mirror reflection in daylight. They and ε are means over polarisations. The film is free-standing and has that mean ε, and the sunlight is AM1.5G. The sphere is far smaller than the wavelength, and a value for a range is a mean over photon energy. The dip is the lowest clear local minimum from 390 to 750 nm, and its place is only rough.", "The lowest plasmon is taken as the first energy at which ε₁ rises through zero with an ε₂ under 2, or under 5 if that zero is sharp. The strongest peak of energy loss can lie far higher. Over 8 eV ε₁ often grazes zero, so the plasmon can be many eV wide, and another zero could have counted. Its energy hasn't been tested against measurement."], "values": {"unscreened_plasma_energy_of_free_electrons_eV": 3.54, "least_unscreened_plasma_energy_over_polarisations_eV": 3.0, "polarisation_of_plasmon_and_onset": "along b", "lowest_plasmon_eV": 11.69, "interband_onset_eV": null, "reflectance_percent": {"450 nm": 32, "550 nm": 43, "633 nm": 50, "650 nm": 52}, "permittivity_at_633_nm": {"ε1": -2.1, "ε2": 13}, "dip_in_reflectance": {"wavelength_nm": 440, "reflectance_percent": 31}, "interband_ε2": {"0.5 eV": 74, "0.75 eV": 49, "1 eV": 31, "1.25 eV": 27, "1.5 eV": 21, "2 eV": 13, "3 eV": 8.0, "5 eV": 14}, "plasmonic_quality_−ε1/ε2_at_633_nm": 0.16, "colour_CIELAB": {"L*": 72, "a*": 3, "b*": 14, "C*": 14}, "sunlight_absorbed_by_an_opaque_piece_percent": 46, "daylight_through_a_10_nm_film_percent": 39, "width_of_hyperbolic_range_eV": 0.0, "absorption_of_a_small_sphere_in_water_um2_per_um3": {"400 to 700 nm": 18, "700 to 1350 nm": 6.3}, "mean_interband_ε2_from_800_to_2500_nm": 37}, "structure": {"cell": {"a": 4.545, "b": 13.632, "c": 6.388}, "sites": [["Sc", "2a", 0, 0, 0], ["Sc", "4i", 0, 0.3331, 0], ["Sc", "4j", 0, 0.3359, 0.5], ["Rh", "4l", 0, 0.5, 0.2457], ["Rh", "8n", 0, 0.1674, 0.25], ["Sn", "2d", 0, 0, 0.5]], "relaxed_in": "r²SCAN", "starting_structure": "a calculated one from the Alexandria database"}, "ground_state": {"method": "r²SCAN", "program": "dft", "energy_above_hull_meV_per_atom": 11, "magnetic_order": "none"}, "notes_on_the_results": {"notes": ["The free electrons' plasma energy is 3.54 eV (3.7 along a, 3.9 along b and 3.0 along c). The plasmon is given for light polarised along b, where the crystal conducts best. That polarisation's ε₁ first rises through zero at 2.25 eV, but with an ε₂ of 9.9 that is too damped to count as a plasmon. The lowest zero that is sharp, or has little loss, is the plasmon at 11.69 eV.", "Up to 8 eV, the mean ε₂ of the transitions between bands has a local peak of 21 at 4.4 eV. For light polarised along b, the ε₂ of the transitions between bands is already over 1 at 0.3 eV, the lowest energy that is looked at, so no onset is given. A clear window, in which it stays under 1 just above the plasmon, is looked for only where the plasmon lies under 5 eV.", "At 633 nm, depending on the polarisation, it reflects 49% along a, 50% along b and 52% along c, a contrast of 3 points.", "Between 0.5 and 5 eV, a small sphere of it in water absorbs with its most prominent peak at 2.41 eV, where its cross-section for each volume is 22 μm² per μm³ and ε is 0.91 + 8.8i for the polarisation that absorbs most. By 5 eV that cross-section has risen further, to 39. The sphere's plasmon needs ε₁ near −3.5 and a small ε₂.", "From 0.34 eV to 0.67 eV, ε₁ is negative for one polarisation and positive for another, and that is the widest of several such stretches. But to count as hyperbolic it has to be larger in size than ε₂ in both, and no such range is 0.05 eV wide. Within that stretch it comes nearest at 0.50 eV, where ε is −43 + 92i along a, −63 + 84i along b and 22 + 76i along c."]}, "run_times": {"this_property": ["r²SCAN single point with independent-particle optics (12 atoms, 320 k-points, 80-point k-mesh for the optics, 203 bands, k·p interpolation between the k-points): 2.4 min on 4 vCPUs (AMD EPYC)."]}}